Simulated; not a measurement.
{"subject": "SiGe with Al on 1.56% of the Ge sites (3.7×10²⁰ cm⁻³)", "series": ["Dopants on 1.56% of the Ge sites of SiGe (3.7×10²⁰ cm⁻³)", "Al on Ge in SiGe"], "host": {"name": "SiGe", "space_group": "F-43m", "conventional_vectors_ang": {"a": [5.547, 0.0, 0.0], "b": [0.0, 5.547, 0.0], "c": [0.0, 0.0, 5.547]}, "about": "Its lattice was relaxed beforehand in our DFT code, with r²SCAN. It's an ordered model of an alloy whose real crystals are usually disordered.", "conduction_edge_at": "0.83 of the way from Γ to X", "valence_edge_at": "Γ"}, "cell": {"about": "One neutral dopant in a periodic cell with the undoped lattice, so the dopants form an ordered array, all of them substitutional, with no pairs, clusters or compensating defects. It doesn't show whether so much can be dissolved, or how much of it would be active in a real sample. In particular, one neutral dopant can't form a negative DX centre by taking another's electron.", "formula": "Ge63Si64Al", "nearest_dopants_apart_ang": 15.7, "vectors_ang": [[0.0, 11.094, 11.094], [11.094, 0.0, 11.094], [11.094, 11.094, 0.0]]}, "structure": {"method": "r²SCAN in VASP 6.6.1 (our patched build), on a k-mesh of 3×3×3, through Γ, with our own optimiser. PBEsol first relaxed 6 starts with no symmetry in a cell of 64 atoms: the dopant on its site, with its neighbours moved out or in, with a bond broken in either of two ways, and shaken. r²SCAN then relaxed the lowest few there, each with the symmetry that it nearly had, and the best once more with no symmetry and a bond stretched. The lowest, and up to three others that might be lower at this concentration, were then relaxed in this cell. A form with less symmetry is taken only if it's lower by about 0.03 eV. In r²SCAN, a dopant whose valence differs from the replaced atom's began with a moment, and unless one is given lost it, or was lower without it. A hybrid's own relaxation, which wasn't run, might trap a carrier that this leaves free.", "site": "Ge site, beside 4 Si", "point_group": "-43m", "keeps_the_site's_symmetry": true, "dopant's_move_ang": 0.0, "bonds_ang": ["Si 2.415", "Si 2.415", "Si 2.415", "Si 2.415"], "the_replaced_atom's_bonds_ang": ["Si 2.402", "Si 2.402", "Si 2.402", "Si 2.402"], "atoms_near_the_dopant_ang": ["Al 0.000 0.000 0.000", "Si 1.394 -1.394 -1.394", "Si -1.394 1.394 -1.394", "Si -1.394 -1.394 1.394", "Si 1.394 1.394 1.394", "Ge 2.776 2.776 0.015", "Ge -2.776 -2.776 0.015", "Ge 2.776 0.015 2.776", "Ge -0.015 -2.776 2.776", "Ge -2.776 0.015 -2.776", "Ge -0.015 2.776 -2.776", "Ge 0.015 2.776 2.776", "Ge -2.776 -0.015 2.776", "Ge -2.776 2.776 -0.015", "Ge 0.015 -2.776 -2.776", "Ge 2.776 -0.015 -2.776", "Ge 2.776 -2.776 -0.015"]}, "lattice_strain": {"method": "r²SCAN in VASP 6.6.1 (our patched build): the doped cell's stress, less the undoped cell's and corrected for the plane waves' cutoff and the forces left on its atoms, over the host's stiffness. This is the strain that would free the cell, to first order, averaged over the dopant's orientations. It includes the free carriers' own effect. The bands below are at the undoped lattice, and the gap's further change is the undoped host's under this strain, in r²SCAN.", "known_error": "Against measured lattices, for 17 dopants in Si, Ge, diamond, GaAs, GaSb and two oxides, the median error in the strain over the dopants' density was 0.25 Å³, or 9%, with every sign right, which passed our check. In those oxides, Nb's in SrTiO₃ was 1% too large, and Sn's in In₂O₃ 37% too small. It has no layered host.", "mean_linear_strain_percent": 0.044, "linear_strain_over_the_dopants'_density_ang3": 1.19, "gap's_further_change_eV": 0.002}, "bands": {"method": "Each method is a self-consistent run in VASP 6.6.1 (our patched build) on the structure above, with a Gaussian smearing of 0.08 eV and no spin–orbit coupling. Our own script unfolds its orbitals by projecting them on the host's Bloch states. A doped cell's band edge is where most of the weight of the host's edge state has gone, so the dopant's own states may lie in the gap beyond it. Where the dopant splits degenerate states, an edge or valley is the mean of those that fold onto one k-point of the cell. Changes are from the same cell with no dopant, and an edge's own shift is against the mean potential at the cores of the host's atoms beyond the dopant's neighbours. A share on an atom is that of the weight within all the atoms' spheres. Carriers count as free where over half of their orbital (or 35%, if that gives a whole number of them) lies on the host's few states nearest the edge, or nearly all on its nearest dozen, and the edge itself holds some. Two filled orbitals that share one such state evenly count as one. The plane waves reach 330 eV, with the PAW files Al_GW, Ge_GW and Si_GW. The undoped host's Fermi surface for that many carriers comes from fine k-meshes of its primitive cell, in the same method, at 0 K, and gives the rigid bands' values. The unfolded band's shift and slope at 4 pairs of k-points then give the values with the dopant, and those with the same carriers in a uniform background in its place. Those points lie away from the array's Bragg planes, on HSE06's surface for the nearest of 0.5, 1, 2 or 3 carriers in the cell. An ordered array also slows an orbital just by mixing in the host's states that it folds nearby, as a random alloy wouldn't. So the slope is divided by that which the same mixture of up to 14 of the nearest would have in the rigid bands. The Fermi level and the edges keep the array's repulsion between those states, except among nearly level ones, whose mean is taken. The optical mass is ne²/ε₀ωp², with ωp unscreened, so a measured plasma edge lies lower by about √ε∞. It has no enhancement by phonons. None of these functionals has the carriers' dynamical screening, which narrows a real doped crystal's gap, and only the hybrid has part of their exchange. The array folds host states near the valence edge onto each other, and the dopant's self-consistent potential mixes them. The scattering potential is the root-mean-square matrix element between those that first become nearly level, about 0.26 eV from the edge and 0.49 Å⁻¹ apart, times the cell's volume. Where a second band is nearly level at the same wavevector, the mean includes the element with it too, which may be zero by symmetry. In the Born approximation the rate of scattering between them goes as its square. It isn't a mobility, and says nothing of scattering between other states. It's left out where the dopant mixes them strongly with further levels.", "known_error": "The masses missed our check against measured plasma energies: for 10 pairs of host and dopant, HSE06's median error was 32%, and the meta-GGAs' 19 to 34%. In HSE06, Mo in In₂O₃ got no mass, and counts as a miss. P in Ge was within 1%, Sn in In₂O₃ about 10% too light, C in GaAs 45% too heavy, and Nb in SrTiO₃ 65% too light. Two labs' masses for Al in ZnO themselves differ by a factor of 1.8. The rise of the absorption edge, or of the Fermi level over the valence edge, missed our check: for 10 donors in oxides and GaN, HSE06's was always above the measured one, by a median of 0.24 eV, or 82%, and the meta-GGAs' by 0.23 to 0.29 eV. It had the right order in 39 of the 41 pairs of one lab's samples that differ by over 0.05 eV. The gap's narrowing by carriers missed our check: for Si in β-Ga₂O₃ and Zn in GaAs, HSE06 gave only about 12% of that inferred from measurements, and the meta-GGAs about 5%. In our tests on F in ZnO and Al in Si, a cutoff of 620 eV with finer grids moved the meta-GGAs' change of gap, Fermi level and mass by at most 1%. For Al in 54 atoms of Si, a finer k-mesh moved HSE06's by 3%, 1% and under 1%. The array's shape matters. For 147 dopants in two shapes of cell, scaled to one concentration, r²SCAN's change of gap differed by a median of 0.012 eV (28% of it), and for one in ten by over 0.04 eV, or more than its own size. Between two shapes of cell, for 120 donors and acceptors in r²SCAN, the dopant's effect on the Fermi level differed by a median of 0.006 eV (2% of its depth), and for one in ten by over 0.04 eV (9%). Its effect on the mass differed by under 4% of the mass for nine in ten.", "r²SCAN, a meta-GGA": {"k_mesh": "5×5×5, through Γ", "spin": "It was run without spin.", "outcome": "Each dopant gives 1 free hole to the host's valence band, or 3.7×10²⁰ cm⁻³.", "undoped_gap_eV": 0.774, "gap_change_eV": -0.035, "conduction_edge": {"shift_eV": 0.025, "weight_kept_percent": 99, "on_the_dopant_percent": 0.3}, "valence_edge": {"shift_eV": 0.059, "weight_kept_percent": 96, "on_the_dopant_percent": 1.4}, "next_valleys": [{"band": "conduction", "at": "L", "from_the_edge_when_undoped_eV": 0.421, "change_eV": 0.002}], "free_holes": {"with_the_dopant": {"fermi_level_below_the_valence_edge_eV": 0.186, "fermi_level_below_the_conduction_edge_eV": 0.925, "optical_mass_in_electron_masses": 0.298, "unscreened_plasma_energy_eV": 1.3}, "undoped_in_a_uniform_background": {"gap_change_eV": 0.008, "fermi_level_below_the_valence_edge_eV": 0.19, "optical_mass_in_electron_masses": 0.292, "unscreened_plasma_energy_eV": 1.32}, "undoped_with_rigid_bands": {"fermi_level_below_the_valence_edge_eV": 0.19, "optical_mass_in_electron_masses": 0.292, "unscreened_plasma_energy_eV": 1.32, "states_at_the_fermi_level_per_eV_cm3": 3e+21}, "rigid_bands'_change_with_spin_orbit_coupling": {"fermi_level's_depth_eV": 0.053, "optical_mass_percent": 15}}, "band_at_the_fermi_surface": {"slope_over_the_undoped_band's": 0.98, "at_each_pair_of_k_points": [0.98, 0.98, 0.98, 0.98], "with_only_the_seven_nearest_put_down_to_the_array": 0.98, "with_the_array's_own_slowing": 0.95, "weight_kept_percent": 94, "on_the_dopant_percent": 1.7, "mostly_in_its_shell": "p", "on_the_replaced_atom_when_undoped_percent": 0.9}, "scattering_potential_for_holes_eV_ang3": 47.0}, "TASK, a meta-GGA made for band gaps": {"k_mesh": "5×5×5, through Γ", "spin": "It was run without spin.", "outcome": "Each dopant gives 1 free hole to the host's valence band, or 3.7×10²⁰ cm⁻³.", "undoped_gap_eV": 1.105, "gap_change_eV": -0.041, "conduction_edge": {"shift_eV": 0.025, "weight_kept_percent": 99, "on_the_dopant_percent": 0.3}, "valence_edge": {"shift_eV": 0.066, "weight_kept_percent": 97, "on_the_dopant_percent": 1.4}, "next_valleys": [{"band": "conduction", "at": "L", "from_the_edge_when_undoped_eV": 0.541, "change_eV": 0.001}], "free_holes": {"with_the_dopant": {"fermi_level_below_the_valence_edge_eV": 0.208, "fermi_level_below_the_conduction_edge_eV": 1.272, "optical_mass_in_electron_masses": 0.273, "unscreened_plasma_energy_eV": 1.36}, "undoped_in_a_uniform_background": {"gap_change_eV": 0.009, "fermi_level_below_the_valence_edge_eV": 0.213, "optical_mass_in_electron_masses": 0.267, "unscreened_plasma_energy_eV": 1.37}, "undoped_with_rigid_bands": {"fermi_level_below_the_valence_edge_eV": 0.213, "optical_mass_in_electron_masses": 0.267, "unscreened_plasma_energy_eV": 1.38, "states_at_the_fermi_level_per_eV_cm3": 2.7e+21}}, "band_at_the_fermi_surface": {"slope_over_the_undoped_band's": 0.98, "at_each_pair_of_k_points": [0.98, 0.98, 0.98, 0.98], "with_only_the_seven_nearest_put_down_to_the_array": 0.97, "with_the_array's_own_slowing": 0.95, "weight_kept_percent": 95, "on_the_dopant_percent": 1.6, "mostly_in_its_shell": "p", "on_the_replaced_atom_when_undoped_percent": 1.0}, "scattering_potential_for_holes_eV_ang3": 48.0}, "LAK, a meta-GGA made for gaps and bonding": {"k_mesh": "5×5×5, through Γ", "spin": "It was run without spin.", "outcome": "Each dopant gives 1 free hole to the host's valence band, or 3.7×10²⁰ cm⁻³.", "undoped_gap_eV": 1.111, "gap_change_eV": -0.037, "conduction_edge": {"shift_eV": 0.026, "weight_kept_percent": 99, "on_the_dopant_percent": 0.3}, "valence_edge": {"shift_eV": 0.064, "weight_kept_percent": 96, "on_the_dopant_percent": 1.6}, "next_valleys": [{"band": "conduction", "at": "L", "from_the_edge_when_undoped_eV": 0.451, "change_eV": 0.001}], "free_holes": {"with_the_dopant": {"fermi_level_below_the_valence_edge_eV": 0.181, "fermi_level_below_the_conduction_edge_eV": 1.255, "optical_mass_in_electron_masses": 0.316, "unscreened_plasma_energy_eV": 1.27}, "undoped_in_a_uniform_background": {"gap_change_eV": 0.007, "fermi_level_below_the_valence_edge_eV": 0.187, "optical_mass_in_electron_masses": 0.307, "unscreened_plasma_energy_eV": 1.28}, "undoped_with_rigid_bands": {"fermi_level_below_the_valence_edge_eV": 0.187, "optical_mass_in_electron_masses": 0.307, "unscreened_plasma_energy_eV": 1.28, "states_at_the_fermi_level_per_eV_cm3": 3.1e+21}}, "band_at_the_fermi_surface": {"slope_over_the_undoped_band's": 0.97, "at_each_pair_of_k_points": [0.97, 0.97, 0.97, 0.97], "with_only_the_seven_nearest_put_down_to_the_array": 0.97, "with_the_array's_own_slowing": 0.94, "weight_kept_percent": 94, "on_the_dopant_percent": 1.8, "mostly_in_its_shell": "p", "on_the_replaced_atom_when_undoped_percent": 0.9}, "scattering_potential_for_holes_eV_ang3": 47.0}, "no_result": {"HSE06": "It wasn't run in this cell."}, "agreement": "The methods agree on the number of free carriers. At the undoped lattice the gap narrows in r²SCAN, TASK and LAK. Against the rigid bands', the optical mass changes by no more than 8% in r²SCAN, TASK and LAK."}, "run_times": ["PBEsol relaxation of a doped cell in VASP, 6 runs (64 atoms): 176 to 397 s each on 8 vCPUs (AMD EPYC, Intel Xeon).", "r²SCAN relaxation of a doped cell in VASP (64 atoms): 260 s on 16 vCPUs (Intel Xeon).", "r²SCAN relaxation of a doped cell in VASP, 2 runs (64 to 128 atoms): 926 to 1,154 s each on 32 vCPUs (AMD EPYC).", "r²SCAN bands of the doped cell in VASP (128 atoms): 2,410 s on 32 vCPUs (AMD EPYC).", "r²SCAN stress of the doped cell in VASP (128 atoms): 2,194 s on 32 vCPUs (AMD EPYC).", "r²SCAN stress of the undoped cell in VASP (128 atoms): 1,662 s on 32 vCPUs (AMD EPYC).", "r²SCAN bands of the undoped cell in VASP (128 atoms): 986 s on 32 vCPUs (AMD EPYC).", "r²SCAN bands of the undoped cell with carriers in a uniform background in VASP (128 atoms): 1,625 s on 32 vCPUs (AMD EPYC).", "TASK bands of the doped cell in VASP (128 atoms): 1,791 s on 32 vCPUs (AMD EPYC).", "TASK bands of the undoped cell in VASP (128 atoms): 1,532 s on 32 vCPUs (AMD EPYC).", "TASK bands of the undoped cell with carriers in a uniform background in VASP (128 atoms): 2,264 s on 32 vCPUs (AMD EPYC).", "LAK bands of the doped cell in VASP (128 atoms): 1,523 s on 32 vCPUs (AMD EPYC).", "LAK bands of the undoped cell in VASP (128 atoms): 1,574 s on 32 vCPUs (AMD EPYC).", "LAK bands of the undoped cell with carriers in a uniform background in VASP (128 atoms): 1,281 s on 32 vCPUs (AMD EPYC)."]}